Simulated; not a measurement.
{"formula": "CuMoO3F2", "space_group": "P2_1/m", "property": "band gap", "method": {"name": "HSE06, without phonons or spin–orbit coupling", "program": "dft", "known_error": "In our tests on nine magnetic oxides of copper, HSE06's gap was always wider than the measured one, by 1.4 eV on average."}, "notes": ["Whether the gap is direct is judged in the zone of the magnetic cell, which is twice as large as the crystal's primitive cell and folds its bands.", "Excitations within a partly filled d shell can absorb light far below this gap.", "The remaining notes are on the crystal's structure and ground state.", "r²SCAN can choose the wrong magnetic order, or give one to a crystal that really has none."], "values": {"band_gap_eV": 4.12, "gap_type": "indirect", "least_direct_gap_eV": 4.3, "sizes_of_the_largest_moments_within_atomic_spheres_μB": {"Cu": 0.8}}, "structure": {"cell": {"a": 3.656, "b": 9.633, "c": 5.223, "beta": 105.74}, "sites": [["Cu", "2a", 0, 0, 0], ["Mo", "2e", 0.2147, 0.25, 0.5277], ["O", "2e", 0.7442, 0.25, 0.6191], ["O", "4f", 0.1247, 0.1106, 0.3097], ["F", "4f", 0.3402, 0.1085, 0.8577]], "relaxed_in": "r²SCAN", "starting_structure": "a calculated one from the Open Quantum Materials Database"}, "ground_state": {"method": "r²SCAN", "program": "dft", "energy_above_hull_meV_per_atom": 0, "band_gap_eV": 1.84, "magnetic_order": "antiferromagnetic"}, "run_times": {"this_property": ["HSE06 single point with band energies (28 atoms, 24 k-points, bands at 7 k-points, spin-polarised): 90 s on 16 vCPUs (AMD EPYC)."]}}